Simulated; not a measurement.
{"formula": "Sr2CoRuO6", "space_group": "C2/m", "property": "a calculation that gave no result", "of": {"calculation": "magnetocrystalline anisotropy", "settings": {"functional": "r2SCAN", "self-consistent": false}}, "method": {"name": "magnetocrystalline anisotropy, for the crystal as relaxed in r²SCAN+U (U = 2.3 eV on Co)", "program": "dft"}, "notes": ["The remaining notes are on the crystal's structure and ground state.", "r²SCAN+U can choose the wrong magnetic order, or give one to a crystal that really has none."], "caution": "The crystal's structure or ground state is in some doubt; see the notes after the results.", "structure": {"cell": {"a": 7.563, "b": 8.01, "c": 5.456, "beta": 133.59}, "sites": [["Sr", "4g", 0, 0.2493, 0], ["Co", "2c", 0, 0, 0.5], ["Ru", "2d", 0, 0.5, 0.5], ["O", "4h", 0, 0.2575, 0.5], ["O", "4i", 0.2135, 0, 0.4365], ["O", "4i", 0.2884, 0, 0.0131]], "relaxed_in": "r²SCAN+U (U = 2.3 eV on Co)", "starting_structure": "a calculated one from the Alexandria database"}, "ground_state": {"method": "r²SCAN+U", "program": "dft", "energy_above_hull_meV_per_atom": 0, "magnetic_order": "antiferromagnetic", "kind_of_order_is_decided_in_this_method": false}, "notes_on_the_results": {"notes": ["The anisotropy is not settled, since the spins' response to spin–orbit coupling comes out unstable. An unstable response may be the method's fault, or the calculated collinear order may be no minimum.", "The remaining notes are on the crystal's structure and ground state.", "The crystal's relaxation began in space group P2_1/c with 20 atoms in the primitive cell, and ended within 0.03 Å of the higher symmetry of space group C2/m.", "The crystal has moments on Ru, which has no U, and in our tests on such compounds the gap in r²SCAN+U was typically a third of HSE06's.", "The ground state leaves out spin–orbit coupling, which is strong on Ru, and can change or remove the moments, and with them the order and any gap."]}, "run_times": {"this_calculation": ["r²SCAN single point with force-theorem magnetic anisotropy, stopped by an error, 3 runs (20 atoms, 64 k-points, spin-polarised): 66 s to 2.6 min each on 16 vCPUs (AMD EPYC), summing to 5.0 min."]}}